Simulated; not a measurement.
{"formula": "BiPO4", "space_group": "P2_1/c", "property": "point defect", "of": {"defect": "interstitial Li"}, "method": {"name": "HSE06 supercell at one k-point, with the atoms held where r²SCAN left them after a search in PBEsol, and corrected for its size", "program": "VASP 6.6.1, with our DFT code for the band gap and the permittivities, and pydefect 0.10.1 for the correction"}, "notes": ["Charges from +1 to −1 were calculated, in a supercell of 72 atoms whose images lie 9.5 Å apart. There, at one mean-value k-point, away from Γ, VASP relaxed seven defect structures with PBEsol, and then, with r²SCAN, the best at each charge that the defect held. A relaxation stops, often at its first step in the second functional, once it is predicted to gain under 4 meV more in the first or 8 meV in the second, and that gain is counted. One that runs out of steps may have up to 50 meV left. The size correction (after Kumagai and Oba) uses a static permittivity of 21 to 72 by axis.", "Only its likeliest places were calculated, so a lower one may have been missed. Only the nearest neighbours are listed, so longer bonds may be left out.", "In such a compound of Bi, HSE06's gap may be too wide as well as too narrow, and the levels' depths err with it.", "The remaining notes are on the crystal's structure and ground state.", "With spin–orbit coupling a gap in r²SCAN is usually too narrow, so it needn't be nearer the real one than the gap without."], "caution": "Some of these results are doubtful; see the notes after them.", "values": {"host_band_gap_eV": 5.33, "stable_charges": null, "transition_levels": null}, "structure": {"cell": {"a": 6.486, "b": 6.966, "c": 8.172, "beta": 126.43}, "sites": [["Bi", "4e", 0.1979, 0.1429, 0.2858], ["P", "4e", 0.315, 0.6623, 0.2018], ["O", "4e", 0.1418, 0.6577, 0.6233], ["O", "4e", 0.1814, 0.5067, 0.2393], ["O", "4e", 0.3542, 0.6014, 0.0376], ["O", "4e", 0.4072, 0.2042, 0.1155]], "relaxed_in": "r²SCAN", "starting_structure": "a calculated one from the Materials Project"}, "ground_state": {"method": "r²SCAN", "program": "our DFT code", "energy_above_hull_meV_per_atom": 0, "magnetic_order": "none"}, "notes_on_the_results": {"notes": ["VASP then ran HSE06 on three of the defect's structures and on the perfect cell, with the atoms held. Those are the states that were stable in r²SCAN or might become so, and the hybrid hasn't tested any other charge. The valence-band top is the perfect cell's highest level, moved by r²SCAN's step from its k-point to the true top, and the gap of 5.3 eV is HSE06's by our DFT code. These values leave out spin–orbit coupling, which narrows the ground state's gap by 0.70 eV.", "The study in r²SCAN has these doubts. A charge more negative than 0 would be unusual for this defect, and isn't counted. By this method an electron also traps itself in the perfect crystal, by 0.56 eV, so no more than the rest of its depth binds it to the defect. Whether a charge more negative than 0 is stable isn't known, since that turns on an energy that this method can't give. The hybrid ran only on its structures, so a level beside a charge of −1 isn't settled here either.", "As the Fermi level rises through the gap, the defect's charge seems to go from +1 to −1. (+1/−1) isn't settled: at a charge of 0, the study in r²SCAN, with self-interaction taken out, traps its electron, and the hybrid binds it less than that study does, and by under 0.6 eV if at all, on a structure from that study. Whatever that state's energy, the charges +1 and −1 cross 4.74 eV above the valence-band top and 0.59 eV below the conduction-band bottom, so the donor level is at least that deep. The charge of −1 may not be stable at all, since the state at a charge of 0 may lie lower.", "Counting from the valence-band top, the study from r²SCAN's energies, in the same gap, has (+1/0) at 4.60 eV; (0/−1) unsettled at 5.02 eV. That study's energy at a charge of 0 isn't plain r²SCAN's, whose self-interaction tends to spread a carrier. The trapped electron's energy is taken from its orbital, as calculated in the same structure without that carrier. Not all of that study's levels are settled.", "At a charge of +1, it has 4 O at 1.89 to 2.17 Å. At a charge of −1, it has 3 O at 1.86 to 2.04 Å, and 2 O atoms have moved 0.8 to 1.0 Å off their sites.", "With self-interaction taken out, the study in r²SCAN traps an electron 0.72 eV from the conduction-band bottom, at a charge of 0. Methods can differ by half an eV or more on such a carrier, even on one structure.", "At a charge of −1 the defect has more electrons than its kind usually holds. The extra electrons may be trapped on the host's atoms beside it, and no run shows whether they would be lower if trapped far away.", "These further numbers aren't settled. A state at a charge of 0 isn't counted, since a carrier is bound less than in r²SCAN with its self-interaction taken out. If it is counted, then by HSE06's own states, at +1, 0 and −1, the metastable (+1/0) lies 0.23 eV below the conduction-band bottom.", "The remaining notes are on the crystal's structure and ground state.", "Without spin–orbit coupling, a wide gap in r²SCAN of an oxide of Bi is typically within about 10% of the measured edge of absorption."], "on_the_method": {"known_error": "This sort of defect wasn't checked systematically, but donors' levels deeper than 0.1 eV were 0.3 eV from measured ones on average, and anion vacancies' 0.5 eV."}}, "run_times": {"this_property": ["Our DFT code, r²SCAN single point (24 atoms, 36 k-points): 11 s on 4 vCPUs (AMD EPYC).", "Our DFT code, HSE06 single point with band energies (24 atoms, 3×3×3 k-mesh, bands at 4 k-points): 81 s on 16 vCPUs (Intel Xeon).", "Our DFT code, r²SCAN single point with band energies (24 atoms, 72 k-points, bands at 4 k-points): 9 s on 16 vCPUs (Intel Xeon).", "Our DFT code, r²SCAN DFPT Γ-point phonons, permittivity and Born charges with their ground state (24 atoms, 36 k-points, further k-points of its own for the field's response): 58 s on 16 vCPUs (AMD EPYC).", "pydefect, finite-size charge corrections, 18 runs: 2 to 7 s each on 4 vCPUs, summing to 57 s.", "Its runs, timed or not, include those on the perfect crystal, and the semilocal search for the defect's structures."]}}